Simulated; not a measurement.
{"material": "amorphous SiO₂/largely crystalline HfO₂ with an oxide layer of 75% B and 25% Ce", "family": "dipole layers between amorphous silica and largely crystalline hafnia", "design": {"dopant": "B", "codopant": "Ce", "share": 25}, "added_cations_1e14_per_cm2": {"B": 5.44, "Ce": 1.81}, "method": "Learned potentials made this structure. NEP89 quenched the two films, and PET-MAD relaxed them, and then, with every mass set to 25 u, melted the middle of the stack at 5000 K, held it at 3200 K for 4.5 ps, cooled it to 1400 K in 9 ps and then to 100 K, and relaxed it. r²SCAN at 500 eV (PAW, Γ point, dipole correction) then relaxed it for up to 12 steps, towards 0.12 eV/Å. Atoms tagged 0 stayed where the potentials put them, and those tagged 2 moved as one body. The undoped stacks' and crystalline oxides' values were calculated beforehand in the DFT code, with the same PAW files. A threshold shift is the vacuum step of a blank, which is the same stack with a layer of HfO₂, less this stack's.", "check_against_measurements": "This method missed its check: for six elements, differences between mean shifts were 0.32 V off, where 0.25 was allowed and predicting no change gives 0.44. That supports a large change's direction, and not its size. The other quantities are unchecked. No measured shift was compared for B. No measured shift was compared for Ce.", "limits": "There is no silicon channel, gate metal or fixed charge, and the layer was put at the interface by hand. The potentials have no explicit long-range electrostatics. PET-MAD's energies favour large dipoles more than r²SCAN's do, so it probably exaggerates differences between layers. The slab's free faces can set its gap. The melt's height is fixed by an assumed volume for each oxide, which the added thickness mostly repeats.", "note": "This is one small glass. Its step scatters from glass to glass by 0.6 to 1.2 V, depending on the layer, so only the mean of many is a prediction. A state's shares are as the DFT code divides it among the atoms, and another division would give other shares.", "zero_of_the_shifts": "The blank only adds HfO₂ to HfO₂, which should shift nothing, yet its vacuum step lies 0.26 ± 0.05 V from that of the stack with no layer, for an unknown cause. So the zero of these shifts is unsure by about that much, and those from the blank were mostly more negative than the measured ones.", "threshold_shift_of_all_cells_V": {"mean": -0.508, "standard_error": 0.073, "cells": 122, "mean_from_the_stack_with_no_layer": -0.241}, "r2SCAN": {"vacuum_step_hafnia_less_silica_eV": -0.433, "slab_gap_eV": 0.255, "highest_filled_state_shares": {"O": 0.95, "Si": 0.0, "Hf": 0.05, "B": 0.0, "Ce": 0.0}, "lowest_empty_state_shares": {"O": 0.03, "Si": 0.0, "Hf": 0.0, "B": 0.0, "Ce": 0.96}, "threshold_shift_V": -1.087, "largest_force_left_eV_per_angstrom": 0.066, "dopants": {"B": {"effective_coordination_number": 2.98, "oxygen_bond_angstrom": 1.37, "share_of_its_oxygens_on_Si": 0.56, "share_of_its_oxygens_on_Hf": 0.39}, "Ce": {"effective_coordination_number": 5.08, "oxygen_bond_angstrom": 2.243, "share_of_its_oxygens_on_Si": 0.36, "share_of_its_oxygens_on_Hf": 0.45}}, "Si_O_Si_bridges": 41, "oxygens_on_one_Si": 14, "O_O_bonds": 0}, "structure_from_the_learned_potentials": {"cell_angstrom": [10.5, 10.5, 29.0], "elements": "O Si O Si O O O Si O O Si Si O O Si Si O Si O Si O O O O O O Si O O Si Si O Si O O O O O O O O O Si O Si Si Si Si O O O O O O O O Si Si O O O O Si Si O O Si O O O O Si O O Hf O Hf O O O O O O O Hf Hf O Hf O O O O O O O O O O O Hf O Hf O O O Hf Hf O Hf O Hf O O O O Hf O O O O O Hf Hf Hf O Hf O Hf O O O O O Hf Hf O Hf Hf Hf O Hf O Hf O B O O O B B O O B O O B O O Ce B O O O Ce O", "tags": "100110101110011100010110001110011100100000011001011110001000101100111110121121111111111222122111222222212111222122212121222111112221211222211122111111111111111111111", "positions_angstrom": [[6.366, 1.729, 12.148], [8.084, 5.656, 6.677], [2.458, 1.23, 7.873], [1.101, 10.238, 12.453], [4.1, 6.292, 10.057], [4.621, 7.228, 5.582], [2.432, 2.986, 9.959], [8.967, 0.831, 7.261], [3.599, 7.39, 12.491], [6.126, 8.224, 10.686], [2.935, 3.514, 11.406], [7.81, 8.662, 6.878], [7.625, 8.585, 8.511], [8.124, 6.566, 10.691], [3.045, 6.482, 11.292], [6.724, 9.331, 9.667], [8.011, 5.58, 8.305], [2.859, 3.557, 5.844], [8.404, 7.239, 6.35], [7.024, 7.274, 11.664], [5.014, 1.647, 7.319], [7.904, 8.276, 12.609], [1.045, 5.398, 14.214], [6.356, 9.006, 6.246], [0.539, 3.223, 8.041], [4.599, 8.04, 8.045], [5.937, 2.911, 11.118], [9.362, 4.342, 10.235], [6.185, 6.3, 12.642], [5.016, 5.669, 5.996], [3.93, 6.607, 8.471], [8.458, 0.536, 13.158], [1.22, 7.401, 9.256], [2.504, 5.022, 11.71], [9.648, 1.973, 6.312], [4.716, 5.544, 7.574], [9.609, 8.86, 10.71], [10.43, 6.488, 9.029], [6.643, 5.344, 5.912], [5.637, 10.237, 8.835], [2.336, 6.854, 8.229], [2.965, 3.714, 7.455], [6.07, 1.26, 8.466], [7.162, 3.982, 11.064], [5.82, 5.762, 14.144], [10.417, 3.417, 6.523], [4.815, 8.59, 6.516], [9.483, 8.276, 12.248], [9.85, 0.458, 8.555], [7.535, 10.446, 10.582], [8.75, 2.207, 11.109], [2.343, 2.542, 12.533], [1.728, 7.254, 10.774], [3.967, 4.629, 5.249], [7.546, 1.38, 7.819], [0.984, 8.976, 9.121], [7.802, 1.03, 11.786], [3.644, 0.997, 6.731], [3.87, 9.921, 6.301], [9.304, 4.615, 6.292], [4.543, 3.53, 11.54], [1.226, 3.705, 5.54], [9.012, 5.798, 9.564], [10.013, 5.751, 13.948], [8.76, 9.914, 6.473], [3.258, 1.998, 5.484], [10.436, 9.983, 9.777], [6.799, 1.732, 17.524], [5.836, 2.3, 9.643], [9.967, 6.784, 12.695], [0.731, 0.295, 10.965], [2.073, 2.758, 8.408], [2.822, 4.163, 17.065], [3.283, 9.285, 21.929], [6.171, 2.726, 16.006], [3.432, 9.34, 18.872], [1.531, 8.171, 22.215], [9.343, 6.311, 15.336], [2.856, 5.163, 19.442], [6.686, 8.343, 17.813], [5.444, 0.26, 19.758], [8.418, 7.972, 20.124], [8.131, 0.143, 19.599], [1.595, 2.725, 14.843], [3.456, 7.199, 19.417], [2.528, 2.051, 16.52], [5.114, 8.049, 20.197], [10.282, 0.258, 23.318], [8.53, 4.355, 23.744], [5.029, 4.355, 23.751], [0.919, 0.986, 13.503], [8.533, 1.55, 23.693], [1.533, 9.609, 23.741], [4.379, 2.068, 15.706], [4.299, 5.393, 14.469], [3.488, 2.047, 18.386], [10.281, 9.285, 21.928], [8.53, 9.607, 23.744], [5.031, 6.798, 23.694], [3.283, 5.505, 23.32], [10.278, 1.508, 21.733], [3.283, 0.254, 23.32], [1.528, 6.799, 23.686], [8.667, 6.221, 17.6], [1.527, 1.551, 23.69], [10.3, 1.491, 19.404], [4.37, 4.14, 18.538], [1.942, 0.13, 16.491], [6.781, 0.256, 23.32], [3.284, 4.035, 21.929], [8.53, 2.92, 22.218], [8.652, 2.686, 19.997], [6.777, 4.036, 21.93], [3.283, 1.508, 21.738], [5.032, 9.606, 23.747], [1.704, 9.275, 17.887], [6.776, 6.759, 21.738], [2.547, 8.004, 14.521], [6.779, 9.287, 21.928], [1.387, 0.166, 19.454], [10.281, 6.758, 21.733], [8.53, 8.171, 22.217], [6.78, 5.504, 23.322], [6.656, 6.493, 17.243], [5.266, 3.072, 20.003], [10.08, 7.077, 19.53], [2.537, 7.413, 17.475], [6.772, 9.134, 19.588], [1.534, 4.357, 23.743], [3.282, 6.758, 21.736], [5.035, 1.549, 23.696], [8.112, 2.669, 15.007], [8.532, 6.796, 23.688], [3.442, 0.653, 19.773], [1.18, 4.263, 18.59], [10.282, 4.033, 21.928], [5.031, 8.168, 22.219], [1.533, 2.92, 22.216], [10.282, 5.505, 23.317], [1.449, 7.821, 19.953], [6.917, 1.757, 19.522], [0.627, 2.526, 17.709], [5.03, 2.918, 22.22], [6.78, 1.51, 21.736], [1.662, 2.173, 13.637], [0.42, 5.612, 17.004], [4.965, 6.141, 18.403], [1.268, 2.826, 20.103], [2.872, 8.298, 13.26], [9.669, 6.035, 16.656], [5.958, 4.316, 17.137], [9.046, 4.437, 13.624], [9.552, 9.583, 17.21], [10.254, 5.184, 19.513], [10.446, 9.274, 13.102], [8.019, 3.83, 14.275], [2.514, 9.497, 12.618], [9.034, 9.409, 15.947], [9.528, 0.716, 15.021], [8.445, 3.515, 10.811], [6.695, 4.305, 14.319], [9.774, 0.379, 17.566], [6.363, 6.714, 15.328], [2.512, 6.054, 15.591], [10.202, 8.551, 17.905]]}, "structure_after_r2SCAN": {"cell_angstrom": [10.5, 10.5, 29.0], "elements": "O Si O Si O O O Si O O Si Si O O Si Si O Si O Si O O O O O O Si O O Si Si O Si O O O O O O O O O Si O Si Si Si Si O O O O O O O O Si Si O O O O Si Si O O Si O O O O Si O O Hf O Hf O O O O O O O Hf Hf O Hf O O O O O O O O O O O Hf O Hf O O O Hf Hf O Hf O Hf O O O O Hf O O O O O Hf Hf Hf O Hf O Hf O O O O O Hf Hf O Hf Hf Hf O Hf O Hf O B O O O B B O O B O O B O O Ce B O O O Ce O", "tags": "100110101110011100010110001110011100100000011001011110001000101100111110121121111111111222122111222222212111222122212121222111112221211222211122111111111111111111111", "positions_angstrom": [[6.442, 1.799, 12.157], [8.084, 5.656, 6.677], [2.458, 1.23, 7.873], [1.19, 10.293, 12.336], [4.124, 6.31, 10.051], [4.621, 7.228, 5.582], [2.464, 3.003, 9.948], [8.967, 0.831, 7.261], [3.616, 7.422, 12.479], [6.151, 8.284, 10.684], [3.016, 3.556, 11.368], [7.81, 8.662, 6.878], [7.625, 8.585, 8.511], [8.154, 6.617, 10.65], [3.066, 6.51, 11.279], [6.75, 9.372, 9.66], [8.011, 5.58, 8.305], [2.859, 3.557, 5.844], [8.404, 7.239, 6.35], [7.089, 7.35, 11.622], [5.014, 1.647, 7.319], [7.982, 8.325, 12.586], [1.251, 5.6, 14.088], [6.356, 9.006, 6.246], [0.539, 3.223, 8.041], [4.599, 8.04, 8.045], [6.0, 2.951, 11.095], [9.419, 4.37, 10.216], [6.218, 6.382, 12.549], [5.016, 5.669, 5.996], [3.93, 6.607, 8.471], [8.585, 0.608, 13.123], [1.219, 7.403, 9.251], [2.537, 5.044, 11.682], [9.648, 1.973, 6.312], [4.716, 5.544, 7.574], [9.591, 8.949, 10.663], [10.43, 6.488, 9.029], [6.643, 5.344, 5.912], [5.637, 10.237, 8.835], [2.336, 6.854, 8.229], [2.965, 3.714, 7.455], [6.07, 1.26, 8.466], [7.226, 4.013, 11.026], [5.974, 5.928, 14.084], [10.417, 3.417, 6.523], [4.815, 8.59, 6.516], [9.552, 8.352, 12.191], [9.85, 0.458, 8.555], [7.541, 10.503, 10.571], [8.811, 2.235, 11.074], [2.515, 2.569, 12.52], [1.749, 7.272, 10.76], [3.967, 4.629, 5.249], [7.546, 1.38, 7.819], [0.984, 8.976, 9.121], [7.862, 1.075, 11.769], [3.644, 0.997, 6.731], [3.87, 9.921, 6.301], [9.304, 4.615, 6.292], [4.62, 3.616, 11.479], [1.226, 3.705, 5.54], [9.023, 5.812, 9.553], [10.212, 5.864, 13.802], [8.76, 9.914, 6.473], [3.258, 1.998, 5.484], [10.46, 10.016, 9.746], [7.06, 2.042, 17.301], [5.863, 2.303, 9.64], [10.075, 6.857, 12.533], [0.776, 0.369, 10.876], [2.073, 2.758, 8.408], [3.032, 4.491, 16.868], [3.64, 9.734, 21.695], [6.329, 3.003, 15.815], [3.783, 9.719, 18.655], [1.887, 8.62, 21.981], [9.489, 6.423, 15.162], [3.124, 5.561, 19.209], [7.015, 8.706, 17.585], [5.788, 0.674, 19.546], [8.774, 8.425, 19.886], [8.496, 0.585, 19.36], [1.527, 2.801, 14.738], [3.807, 7.577, 19.241], [2.738, 2.378, 16.367], [5.476, 8.472, 19.962], [10.638, 0.707, 23.084], [8.887, 4.804, 23.51], [5.386, 4.804, 23.517], [1.028, 1.031, 13.394], [8.889, 1.998, 23.459], [1.89, 10.058, 23.507], [4.536, 2.366, 15.482], [4.49, 5.492, 14.446], [3.782, 2.411, 18.186], [10.637, 9.734, 21.694], [8.886, 10.056, 23.51], [5.387, 7.247, 23.46], [3.639, 5.954, 23.086], [10.635, 1.957, 21.499], [3.64, 0.703, 23.086], [1.885, 7.248, 23.452], [8.911, 6.538, 17.439], [1.884, 2.0, 23.456], [10.592, 1.848, 19.224], [4.627, 4.497, 18.342], [2.223, 0.455, 16.319], [7.138, 0.705, 23.086], [3.64, 4.484, 21.695], [8.886, 3.369, 21.984], [8.988, 3.111, 19.749], [7.134, 4.485, 21.696], [3.639, 1.957, 21.504], [5.388, 10.055, 23.513], [2.045, 9.605, 17.721], [7.132, 7.208, 21.504], [2.661, 8.317, 14.442], [7.135, 9.736, 21.694], [1.71, 0.549, 19.229], [10.637, 7.206, 21.499], [8.886, 8.62, 21.983], [7.136, 5.953, 23.088], [6.92, 6.847, 17.078], [5.599, 3.485, 19.774], [10.417, 7.464, 19.353], [2.877, 7.746, 17.294], [7.12, 9.545, 19.35], [1.89, 4.806, 23.509], [3.639, 7.207, 21.502], [5.391, 1.998, 23.462], [8.284, 2.822, 14.823], [8.889, 7.245, 23.454], [3.785, 1.017, 19.58], [1.439, 4.629, 18.422], [10.639, 4.482, 21.694], [5.388, 8.617, 21.985], [1.889, 3.368, 21.982], [10.639, 5.954, 23.083], [1.794, 8.241, 19.722], [7.247, 2.185, 19.305], [0.85, 2.88, 17.539], [5.387, 3.367, 21.986], [7.136, 1.959, 21.502], [1.738, 2.228, 13.554], [0.674, 6.003, 16.821], [5.302, 6.478, 18.272], [1.596, 3.217, 19.887], [2.959, 8.452, 13.148], [9.885, 6.314, 16.487], [6.148, 4.612, 16.918], [9.283, 4.53, 13.46], [9.86, 9.844, 16.989], [10.538, 5.576, 19.334], [10.574, 9.317, 13.001], [8.228, 4.001, 14.117], [2.63, 9.591, 12.401], [9.32, 9.623, 15.742], [9.713, 1.005, 14.941], [8.504, 3.539, 10.781], [6.938, 4.531, 14.217], [10.032, 0.67, 17.284], [6.516, 6.983, 15.173], [2.71, 6.359, 15.471], [10.541, 8.87, 17.691]]}, "run_times": ["melt and quench of 2 cells with the learned potential PET-MAD, 64 runs (165 atoms): 2,127 to 4,550 s each on 4 vCPUs (AMD EPYC, Intel Xeon).", "r²SCAN relaxation, 126 runs (165 atoms): 375 to 9,217 s each on 16 vCPUs (AMD EPYC, Intel Xeon).", "HSE06 single point, 3 runs (165 atoms): 893 to 955 s each on 16 vCPUs (Intel Xeon).", "r²SCAN relaxation, with no result as it passed its time limit: 21,604 s on 16 vCPUs (Intel Xeon)."]}